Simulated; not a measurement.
{"formula": "BaWO4", "space_group": "I4_1/a", "property": "how the gap and the moments change with volume and pressure", "method": {"name": "a calculation under pressure, starting from the crystal as relaxed in LDA", "program": "our DFT code", "run_in": "LDA", "as_run": ["Our DFT code calculated the response to pressure, in LDA."], "in_general": "The crystal is held at 2% less and more volume, or 1% if its gap is narrow, with its shape and atoms relaxed, in the ground state's own method and magnetic order. The gap is that method's own, and not a hybrid's. No slope counts where the two sides differ widely, as when another band edge or spin state takes over. Our DFT code or VASP gives each cell's forces, stress, moments and levels. Our DFT code relaxes the atoms, and our own scripts do so for VASP, whose stress they correct for its cutoff. They also choose the cells and take differences."}, "notes": ["Our DFT code calculated the response to pressure, in LDA."], "structure": {"origin_choice": 2, "cell": {"a": 5.546, "c": 12.278}, "sites": [["Ba", "4a", 0, 0.25, 0.125], ["W", "4b", 0, 0.25, 0.625], ["O", "16f", 0.1354, 0.0211, 0.706]], "relaxed_in": "LDA", "starting_structure": "a calculated one from the Materials Project"}, "values": {"gap's_slope_with_the_logarithm_of_the_volume_in_eV": 0.43, "gap's_slope_with_pressure_in_meV_per_GPa": -6.2, "least_direct_gap's_slope_with_the_logarithm_of_the_volume_in_eV": -0.04, "growth_of_the_moments_for_1%_more_volume_in_%": null, "bulk_modulus_under_hydrostatic_pressure_in_GPa": 70}, "notes_on_the_results": {"notes": ["Under pressure: with 2% less and more volume (steps of 0.02 in ln V), and the shape and atoms relaxed, the pressure changes by +1.47 and −1.35 GPa, which is a bulk modulus of 70.4 GPa. Each 1% of volume changes a by 0.25% and c by 0.51%.", "The LDA gap changes by −9 meV when squeezed and by +8 meV when stretched, so dE/d ln V is 0.43 eV and dE/dP is −6.2 meV per GPa.", "The least direct gap changes by −2 meV when squeezed and by −4 meV when stretched, so its dE/d ln V is −0.04 eV and its dE/dP is 0.6 meV per GPa."]}, "run_times": {"this_calculation": ["Our DFT code, LDA relaxation in a fixed cell, 5 runs (12 atoms, 200 k-points): from 5 s (3 steps) to 10 s (2 steps) on 16 vCPUs, summing to 34 s.", "Our DFT code, LDA single point with band energies, 3 runs (12 atoms, 4×4×4 k-mesh, bands at 24 k-points): 9 to 11 s each on 4 vCPUs (Intel Xeon), summing to 30 s.", "Together these used 11 vCPU-minutes."]}}